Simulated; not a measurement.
{"title": "HF breaking the Si–Si dimer bond of (*Si)₂(*SiH)Si(OH), with H₂O as the proton's relay, on Si(100)-(2×1), with one OH and one H on each dimer, and every OH on the same side of the row", "sort": "cleavage of a dimer bond", "process": "chemical etching, by neutral molecules or atoms in a vacuum, with no ions, light or solvent", "equation": "(*Si)₂(*SiH)Si(OH) + HF(g) + H₂O(g) → (*Si)₂SiF(OH) + *SiH₂ + H₂O(g)", "notation": "A star marks an atom that is bound to the rest of the solid, a dot a dangling bond, and (g) one molecule or atom in the gas.", "surface": "Si(100)-(2×1), with one OH and one H on each dimer, and every OH on the same side of the row.", "molecules": ["HF, hydrogen fluoride", "H₂O, water"], "series": [{"series": "A molecule breaks one of a surface atom's bonds (the proton's relay: H₂O; the surface: Si(100)-(2×1), with one OH and one H on each dimer, and every OH on the same side of the row; the site: 1; the bond: to *SiH (a dimer bond); the atom's end groups: (OH); the atom's bonds to the solid: 3)", "what_changes": "the etchant", "here": "HF"}, {"series": "A molecule breaks one of a surface atom's bonds (the etchant: HF; the surface: Si(100)-(2×1), with one OH and one H on each dimer, and every OH on the same side of the row; the site: 1; the bond: to *SiH (a dimer bond); the atom's end groups: (OH); the atom's bonds to the solid: 3)", "what_changes": "the proton's relay", "here": "H₂O"}, {"series": "A molecule breaks one of a surface atom's bonds (the etchant: HF; the proton's relay: H₂O; the surface: Si(100)-(2×1), with one OH and one H on each dimer, and every OH on the same side of the row; the site: 1; the atom's end groups: (OH); the atom's bonds to the solid: 3; the kind of bond: one to the solid)", "what_changes": "the bond", "here": "to *SiH (a dimer bond)"}, {"series": "A molecule breaks one of a surface atom's bonds (the etchant: HF; the proton's relay: H₂O; the atom's end groups: (OH); the atom's bonds to the solid: 3; the kind of bond: one to the solid)", "what_changes": "the surface and its site, and where an atom has unlike bonds the one that breaks", "here": "Si(100)-(2×1), with one OH and one H on each dimer, and every OH on the same side of the row; site 1; (*Si)₂(*SiH)Si(OH); bond to *SiH (a dimer bond)"}], "method": {"slab": "The slab was cut from the bulk crystal, with 7 atomic layers and an H-capped back. The lowest 2 layers and their H are held. The best arrangements from annealing with the learned potential PET-MAD-S were at most 0.01 eV lower in DFT. For this record DFT relaxed all but the 32 held atoms of the slab's 84 (Si₅₆H₂₄O₄), in a periodic cell of 10.87 by 10.87 Å at 90° (1.18 nm²) that is 27.5 Å high.", "dft": "Plane-wave PAW DFT, with a cutoff of 570 eV (around which the plane waves fade out), a 2×2 mesh of k-points shifted from Γ by 0.5 and 0.5 of a step, Gaussian smearing of 0.01 eV and a dipole correction. Each gas is one molecule in a box, at the same cutoff. Structures were converged on r²SCAN+rVV10's own forces, to 0.03 eV/Å unless a doubt says otherwise, by our optimiser, in which a learned potential only chooses the next point. Each energy is then a single point with a search for lower electronic states, magnetic ones included. The values in HSE06-D3(BJ), rev-vdW-DF2, RPBE and ωB97M-V are such single points on r²SCAN+rVV10's structures, and not those methods' own minima or saddles. RPBE has no dispersion term, so can put a state that dispersion binds, as it does a large adsorbed molecule, far too high.", "search": "Paths were searched with the potential PET-MAD (PET-MAD-S 1.6, learned from r²SCAN without spin), with D3(BJ) added. From 1 choice of reacting atoms it relaxed 316 poses with the bonds half made, tried to climb from 40 of them to saddles, and drove the bonds from 30 other starts, and found 9 paths, repeats included. 4 of the lowest paths were then tried in DFT. A path, or another reaction altogether, may exist. Beside those counts, a second search from 36 new starts, with another learned potential, offered DFT one further path. The lowest product was also sought by a second search, from new starts. DFT also relaxed an adsorbed form that an earlier search had met on this surface, for this step or another. That gave the adsorbed complex.", "zero_point_terms": "They are harmonic, from the vibrations of 14 atoms at and around the reacting bonds, with all the others held.", "warnings": "The optimiser's points go through the program's interface for dynamics, which can warn of a trajectory's energy whenever the search jumps to an unrelated structure. A real change of electronic state at a given structure shows against its single point, and is then listed as a doubt."}, "known_errors": ["Where 17 saddles from the same search were set against experiments, mostly for small molecules on silicon and metals, r²SCAN+rVV10's energy from the gas was off by 0.38 eV on average (70% of their mean size), and too low in 16. Against seven measured activation energies of eliminations from silanes, halodisilanes and germanes in the gas, r²SCAN+rVV10 with zero-point terms was off by 0.18 eV on average (8%), and missed our mark on the changes between like reactions (0.28 eV off, or about 100% of their mean size). On those molecules ωB97M-V (7%) and CCSD(T) (5%) met our marks. The highest step of one atom's removal didn't predict the measured activation energies of eight whole etches of Si and SiO₂, and missed our mark. Three of those, all by halogens or their atoms, had a stage for which no path to a stable product was found, and the other five were off by 0.8 eV on average (about 80%).", "In a random 44 steps with a whole barrier, a harder search from another seed moved that by a mean 0.04 eV (3%), and lowered no highest saddle by over 0.05 eV, but in two it found only a barrier 0.3 or 0.5 eV (5 or 48%) higher. Of eight with a partial or stray path, it lowered one by 1.05 eV (75% of those barriers' mean). Of 11 with no barrier, it gave a saddle in one. ", "Energies are electronic ones, extrapolated to no smearing, with no zero-point, thermal or entropy terms and no spin–orbit coupling. They hold for this slab and coverage, and the slab's size wasn't varied for this case."], "reacting_bonds": {"mechanism_searched": "The reacting Si atom gains F, and the Si atom from which it parts gains H. The proton goes by way of H₂O, which takes it and gives up one of its own.", "where_the_product's_search_began": "by a relay", "bonds_to_form": ["Si49–F85", "O87–H86", "Si52–H88"], "bonds_to_break": ["F85–H86", "O87–H88", "Si49–Si52"]}, "outcome": "No path for this step was found, so the barrier is unknown. The search ended thus: “It reacted in another way first.” The product is the lowest that a separate search with the potential found, relaxed by DFT.", "values": [{"quantity": "barrier", "definition": "No path was found.", "eV": null}, {"quantity": "adsorption energy", "definition": "The energy of the adsorbed complex less that of the reactants apart. It's negative where the gas binds, before it reacts. Only places near the reacting sites were searched.", "eV": {"r²SCAN+rVV10": -1.49, "HSE06-D3(BJ)": -1.41, "rev-vdW-DF2": -1.41, "RPBE": -0.72, "ωB97M-V": -1.37}, "agreement": "The slab's 4 methods with dispersion agree on the sign, and span 0.12 eV, or 8% of r²SCAN+rVV10's value. RPBE, without dispersion, has the same sign as r²SCAN+rVV10.", "zero_point_term_to_add_eV": {"r²SCAN+rVV10": 0.19}}, {"quantity": "reaction energy", "definition": "The energy of the products apart less that of the reactants apart. It's negative where the step releases energy.", "eV": {"r²SCAN+rVV10": -1.52, "HSE06-D3(BJ)": -1.31, "rev-vdW-DF2": -1.35, "RPBE": -0.83, "ωB97M-V": -1.58}, "agreement": "The slab's 4 methods with dispersion agree on the sign, and span 0.27 eV, or 18% of r²SCAN+rVV10's value. RPBE, without dispersion, has the same sign as r²SCAN+rVV10.", "zero_point_term_to_add_eV": {"r²SCAN+rVV10": 0.03}}], "states": {"about": "All of these are r²SCAN+rVV10's, unless a key names another method. An atom's number is its place in the cell, and a bonded neighbour is any atom within about 1.3 times the sum of the covalent radii, which at a saddle can be a mere contact. Energies count from the surface before the step, with any arriving gas far away. Stiff vibrations are the harmonic ones above 1300 cm⁻¹, of the atoms around the reacting bonds alone. Bader's charges are left out where their basins were doubtful, and on a slab with covalent bonds between like atoms, where their signs can mislead. Löwdin's are on another scale, and are too positive by the electrons that their orbitals miss, as their mean shows. A slab's gap and edges are those of the whole thin slab at its k-points, surface states and underside included, so they aren't the material's own. Those points omit Γ, so they can overstate even the slab's gap, and serve only to compare states. Where a molecule has no bound empty level, its LUMO is a state of its box. The dipole is the whole cell's, and is positive where its positive end is on top.", "in_order": [{"state": "the surface before the step", "is": "a minimum", "lengths_Å": {"Si49–Si52": 2.42}, "stiff_vibrations_per_cm": [2147, 3814], "bonded_neighbours_Å": {"Si49": "O73 1.67, Si48 2.35, Si41 2.36, Si52 2.42", "Si52": "H78 1.49, Si44 2.35, Si43 2.35, Si49 2.42"}, "loewdin_charges_e": {"Si49": 0.62, "Si52": 0.11, "mean of all atoms": 0.04}, "gap_eV": {"r²SCAN+rVV10": 1.54, "HSE06-D3(BJ)": 1.99}, "band_edges_from_the_vacuum_eV": {"r²SCAN+rVV10": {"highest_filled": -4.92, "lowest_empty": -3.38}, "HSE06-D3(BJ)": {"highest_filled": -5.22, "lowest_empty": -3.23}}, "dipole_e_Å": 0.22}, {"state": "the first arriving gas", "is": "a molecule of HF", "lengths_Å": {"F85–H86": 0.92}, "stiff_vibrations_per_cm": [4095], "bonded_neighbours_Å": {"F85": "H86 0.92", "H86": "F85 0.92"}, "loewdin_charges_e": {"F85": -0.46, "H86": 0.53, "mean of all atoms": 0.04}, "homo_lumo_gap_eV": {"r²SCAN+rVV10": 9.73, "HSE06-D3(BJ)": 10.74}}, {"state": "the second arriving gas", "is": "a molecule of H₂O", "lengths_Å": {"O87–H88": 0.96}, "stiff_vibrations_per_cm": [1643, 3811, 3912], "bonded_neighbours_Å": {"O87": "H88 0.96, H89 0.96", "H88": "O87 0.96"}, "loewdin_charges_e": {"O87": -0.73, "H88": 0.43, "mean of all atoms": 0.04}, "homo_lumo_gap_eV": {"r²SCAN+rVV10": 7.22, "HSE06-D3(BJ)": 7.97}}, {"state": "the adsorbed complex", "is": "a minimum off the path, the lowest that was found with the gas whole, which may lie at another site", "energy_eV": -1.49, "lengths_Å": {"O87–H86": 3.73, "F85–H86": 0.98, "O87–H88": 0.96, "H86–O73": 1.48, "O87–H74": 1.64}, "stiff_vibrations_per_cm": [1631, 2159, 2875, 3169, 3488, 3856], "bonded_neighbours_Å": {"O73": "H74 0.99, Si49 1.68", "H74": "O73 0.99", "F85": "H86 0.98", "H86": "F85 0.98", "O87": "H88 0.96, H89 0.98", "H88": "O87 0.96"}, "loewdin_charges_e": {"O73": -0.72, "H74": 0.41, "F85": -0.49, "H86": 0.46, "O87": -0.69, "H88": 0.43, "mean of all atoms": 0.04}, "gap_eV": {"r²SCAN+rVV10": 1.54, "HSE06-D3(BJ)": 1.99}, "dipole_e_Å": 0.02}, {"state": "the surface after the step", "is": "a minimum", "lengths_Å": {"Si49–F85": 1.61, "Si52–H88": 1.48, "Si49–Si52": 4.19}, "stiff_vibrations_per_cm": [2185, 2236, 3819], "bonded_neighbours_Å": {"Si49": "F85 1.61, O73 1.64, Si48 2.34, Si41 2.35", "Si52": "H88 1.48, H78 1.49, Si44 2.35, Si43 2.35", "F85": "Si49 1.61", "H88": "Si52 1.48"}, "loewdin_charges_e": {"Si49": 1.15, "Si52": 0.28, "F85": -0.48, "H88": -0.04, "mean of all atoms": 0.04}, "gap_eV": {"r²SCAN+rVV10": 1.58, "HSE06-D3(BJ)": 2.03}, "band_edges_from_the_vacuum_eV": {"r²SCAN+rVV10": {"highest_filled": -4.97, "lowest_empty": -3.39}, "HSE06-D3(BJ)": {"highest_filled": -5.27, "lowest_empty": -3.23}}, "dipole_e_Å": 0.18}, {"state": "the leaving gas", "is": "a molecule of H₂O", "lengths_Å": {"O87–H86": 0.96}, "stiff_vibrations_per_cm": [1642, 3810, 3912], "bonded_neighbours_Å": {"H86": "O87 0.96", "O87": "H89 0.96, H86 0.96"}, "loewdin_charges_e": {"H86": 0.43, "O87": -0.73, "mean of all atoms": 0.04}, "homo_lumo_gap_eV": {"r²SCAN+rVV10": 7.22, "HSE06-D3(BJ)": 7.97}}]}, "structures": {"about": "Positions in Å of the reacting groups and the atoms that hold them, with the vacuum along +z. The minima and saddles are r²SCAN+rVV10's. The slab is periodic in its plane, so two bonded atoms may be printed a cell apart.", "the surface before the step": "Si41 4.15 6.72 13.72; Si43 4.01 1.42 13.73; Si44 6.73 4.14 13.73; Si48 1.43 4.00 13.72; Si49 3.21 4.92 14.94; Si52 4.94 3.22 14.94; O73 2.68 5.31 16.48; H78 5.30 2.86 16.34", "the surface after the step": "Si41 4.14 6.77 13.73; Si43 4.04 1.39 13.75; Si44 6.77 4.12 13.75; Si48 1.36 4.01 13.73; Si49 2.67 5.47 15.01; Si52 5.64 2.52 15.05; O73 1.60 6.40 15.85; H78 6.68 1.48 15.29; F85 3.50 4.63 16.11; H88 5.19 2.97 16.38"}, "run_times": ["search for the step's paths with the learned potential PET-MAD and D3(BJ), 2 runs (89 atoms): 6,280 to 8,959 s each on 16 vCPUs (AMD EPYC, Intel Xeon).", "starts for a second search with the learned potential PET-MAD and D3(BJ), 2 runs (89 atoms): 152 to 211 s each on 8 vCPUs (AMD EPYC, Intel Xeon).", "searches for saddles and their ends with a learned potential, and not DFT, 2 runs (89 atoms): 106 to 133 s each on one shared H100.", "single points on a second search's paths with the learned potential PET-MAD and D3(BJ), 2 runs (89 atoms): 50 to 154 s each on 4 vCPUs (Intel Xeon).", "r²SCAN+rVV10 relaxation, with the learned potential PET-MAD choosing the steps, 17 runs (84 to 89 atoms): 37 to 236 s each on 16 vCPUs (AMD EPYC, Intel Xeon, Intel Xeon 6975P-C).", "r²SCAN+rVV10 single point, with a search for lower electronic states, 17 runs (84 to 89 atoms): 60 to 446 s each on 16 vCPUs (AMD EPYC, Intel Xeon, Intel Xeon 6975P-C).", "r²SCAN+rVV10 relaxation of a molecule in the DFT code, with the learned potential PET-MAD choosing the steps, 3 runs (2 to 3 atoms): 11 to 19 s each on 8 vCPUs (AMD EPYC).", "r²SCAN+rVV10 single point of a molecule in the DFT code, with a search for lower electronic states, 3 runs (2 to 3 atoms): 12 to 17 s each on 8 vCPUs (AMD EPYC).", "r²SCAN+rVV10 search for saddles and their ends in the DFT code, with the learned potential PET-MAD choosing the steps, 2 runs (89 atoms): 443 to 8,958 s each on 16 vCPUs (AMD EPYC).", "search for the lowest product with the learned potential PET-MAD and D3(BJ), 2 runs (86 to 89 atoms): 191 to 271 s each on 16 vCPUs (Intel Xeon).", "first guesses at the step's saddles with the learned potential PET-MAD and D3(BJ) (86 atoms): 188 s on 16 vCPUs (AMD EPYC).", "relaxations with a learned potential, and not DFT (86 atoms): 36 s on one shared H100.", "checks of the proposed structures with the learned potential PET-MAD and D3(BJ) (86 atoms): 17 s on 8 vCPUs (AMD EPYC).", "rev-vdW-DF2 single point of a molecule in the DFT code, with a search for lower electronic states, 3 runs (2 to 3 atoms): 9 to 15 s each on 8 vCPUs (AMD EPYC).", "RPBE single point of a molecule in the DFT code, with a search for lower electronic states, 3 runs (2 to 3 atoms): 6 to 7 s each on 8 vCPUs (AMD EPYC).", "HSE06-D3(BJ) single point of a molecule in the DFT code, with a search for lower electronic states, 3 runs (2 to 3 atoms): 12 to 13 s each on 8 vCPUs (AMD EPYC).", "ωB97M-V single point of a molecule in the DFT code, with a search for lower electronic states, 3 runs (2 to 3 atoms): 30 to 97 s each on 8 vCPUs (AMD EPYC, Intel Xeon).", "rev-vdW-DF2 single point, with a search for lower electronic states, 3 runs (84 to 89 atoms): 40 to 63 s each on 16 vCPUs (AMD EPYC, Intel Xeon).", "RPBE single point, with a search for lower electronic states, 3 runs (84 to 89 atoms): 30 to 55 s each on 16 vCPUs (AMD EPYC, Intel Xeon).", "HSE06-D3(BJ) single point, with a search for lower electronic states, 2 runs (84 to 86 atoms): 15 to 22 s each on one H200.", "ωB97M-V single point, with a search for lower electronic states, 2 runs (84 to 86 atoms): 35 to 36 s each on one H200.", "r²SCAN+rVV10 force constants by finite differences in the DFT code, 3 runs (84 to 89 atoms): 407 to 1,324 s each on 16 vCPUs (AMD EPYC, Intel Xeon).", "r²SCAN+rVV10 force constants by finite differences in the DFT code, 3 runs (2 to 3 atoms): 25 to 104 s each on 8 vCPUs (AMD EPYC, Intel Xeon).", "HSE06-D3(BJ) single point, with a search for lower electronic states (89 atoms): 23 s on one H100.", "ωB97M-V single point, with a search for lower electronic states (89 atoms): 45 s on one H100."]}